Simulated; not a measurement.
{"formula": "Rb2Nb6VCl18", "space_group": "R-3", "property": "lattice thermal conductivity", "of": {"temperature_K": 600}, "method": {"name": "the phonons' Boltzmann equation with three-phonon, four-phonon and isotope scattering but none by spins, and wave-like tunnelling between branches, on forces from r²SCAN+U", "program": "The DFT code, phono3py 4.13 and FourPhonon 1.3, with our own scripts for the force constants", "known_error": "In our test of r²SCAN near 300 K on 7 crystals with such strongly damped phonons, it was typically a factor of 1.4 from the measured value, and mostly too low. None of those was a metal or a magnet, or held hydrogen."}, "notes": ["The crystal is taken as perfectly ordered, and any mixing of its elements on one kind of site, as in a solid solution, would usually lower the conductivity, and greatly if their masses differ widely.", "The conductivity is a mean over directions, for the perfect lattice as it is at 0 K, whether or not that survives to this temperature.", "The force constants were fitted to the forces in 52 randomly displaced supercells, with Born charges found by perturbation theory with PBEsol+U, on the crystal as relaxed in that, with a U of 2.4 eV on V.", "The forces are those of the ferromagnetic state that was calculated, at 0 K. Heat that the spins carry is left out, and so is their scattering of phonons. That scattering would lower the lattice's part, above all where the spins are disordered. In our test at 300 K, MnF₂, MnO and MnTe, and NiO and Fe₂O₃ with a U, came out at 0.7 to 1.4 times their measured conductivities, but Cr₂O₃ at 3.4 times.", "The strongest bonds set the cubic forces' share, which says little of a loosely held atom.", "The carriers' medians are weighted by the heat that each mode carries, and that of the free path needn't be the product of the other two. These medians follow whichever modes still carry the heat, so more scattering can raise them.", "Branches are counted from the lowest at each wavevector.", "The phonons' mesh has 225 wavevectors, and a listed mode's share of the heat is that of all its equivalent wavevectors together. The modes nearest Γ also stand for the longer waves that the mesh misses, so their shares, and those of the lowest frequencies, depend on the mesh. The four-phonon rates are sampled at random, so the lifetime and share of a mode that is scattered mostly that way can be far off.", "Tunnelling between branches is in the conductivity, and is left out of the shares of the heat and of the medians.", "An element's sites are numbered in the order in which the structure lists them.", "The heat capacity and the diffusivity too are the vibrations' alone.", "Wavevectors q are in the reciprocal axes of the conventional cell.", "The remaining notes are on the crystal's structure and ground state.", "In our tests on five chlorides and bromides, the gap in r²SCAN with a U was up to 1.5 eV too narrow.", "r²SCAN+U can choose the wrong magnetic order, or give one to a crystal that really has none."], "caution": "Some of these results are doubtful; see the notes after them.", "structure": {"cell": {"a": 9.256, "c": 25.409}, "sites": [["Rb", "6c", 0, 0, 0.277], ["Nb", "18f", 0.045, 0.2009, 0.5469], ["V", "3a", 0, 0, 0], ["Cl", "18f", 0.0242, 0.2374, 0.9418], ["Cl", "18f", 0.0471, 0.2469, 0.1672], ["Cl", "18f", 0.0521, 0.2364, 0.3894]], "relaxed_in": "r²SCAN+U (U = 1 eV on V)", "starting_structure": "a calculated one from the Materials Cloud three-dimensional crystals database, as copied in the data set Massive Atomic Diversity"}, "values": {"conductivity_W_per_m_K": 0.66, "conductivity_by_axis_W_per_m_K": {"a": 0.64, "b": 0.64, "c": 0.72}, "isotopically_pure_conductivity_W_per_m_K": 0.67, "conductivity_in_100_nm_grains_W_per_m_K": 0.58, "conductivity_by_axis_within_one_100_nm_grain_W_per_m_K": {"a": 0.56, "b": 0.56, "c": 0.62}, "frequency_below_which_heat_is_carried_in_100_nm_grains_cm-1": {"50%": 33, "90%": 138}, "percent_of_heat_by_the_lowest_three_branches_in_100_nm_grains": 83, "lattice_thermal_diffusivity_mm2_per_s": 0.38, "isochoric_heat_capacity_MJ_per_m3_K": 1.74, "heat_carriers": {"median_free_path_nm": 17, "median_speed_km_per_s": 2.0, "median_lifetime_ps": 7.5, "percent_of_heat_capacity_that_carries_half_the_heat": 0.44}, "frequency_below_which_heat_is_carried_cm-1": {"50%": 30, "90%": 111}, "percent_of_heat_by_frequency_cm-1": {"0 to 20": 15, "20 to 40": 62, "40 to 60": 11, "60 to 80": 1, "80 to 100": 0, "100 to 120": 2, "120 to 140": 1, "140 to 160": 2, "160 to 180": 1, "180 to 200": 1, "over 200": 4}, "percent_of_heat_by_branch": {"1": 29, "2": 32, "3": 25, "4": 1, "5": 1, "6": 0, "7 to 81": 13}, "modes_that_carry_the_most_heat": [{"branch": 3, "at": "q = (1/5, 0, 0)", "equivalent_wavevectors": 6, "frequency_cm-1": 29, "speed_km_per_s": 3.2, "lifetime_ps": 9.7, "percent_of_heat": 7.8}, {"branch": 3, "at": "q = (1/5, 0, 1/3)", "equivalent_wavevectors": 6, "frequency_cm-1": 33, "speed_km_per_s": 3.2, "lifetime_ps": 7.2, "percent_of_heat": 4.8}, {"branch": 2, "at": "q = (1/5, 0, 1/3)", "equivalent_wavevectors": 6, "frequency_cm-1": 22, "speed_km_per_s": 2.3, "lifetime_ps": 12, "percent_of_heat": 4.0}, {"branch": 1, "at": "q = (1/5, 0, 0)", "equivalent_wavevectors": 6, "frequency_cm-1": 17, "speed_km_per_s": 2.0, "lifetime_ps": 12, "percent_of_heat": 4.0}, {"branch": 3, "at": "q = (0, 0, 1/3)", "equivalent_wavevectors": 2, "frequency_cm-1": 18, "speed_km_per_s": 4.0, "lifetime_ps": 18, "percent_of_heat": 3.6}, {"branch": 2, "at": "q = (1/5, 0, 0)", "equivalent_wavevectors": 6, "frequency_cm-1": 20, "speed_km_per_s": 2.4, "lifetime_ps": 7.5, "percent_of_heat": 3.6}, {"branch": 3, "at": "q = (0, 1/5, 1/3)", "equivalent_wavevectors": 6, "frequency_cm-1": 35, "speed_km_per_s": 3.2, "lifetime_ps": 5.0, "percent_of_heat": 3.5}, {"branch": 2, "at": "q = (0, 1/5, 1/3)", "equivalent_wavevectors": 6, "frequency_cm-1": 20, "speed_km_per_s": 2.1, "lifetime_ps": 11, "percent_of_heat": 3.3}], "heat_capacity_weighted_anharmonic_linewidth_percent_of_frequency": 4.3, "that_linewidth_without_four_phonon_scattering_percent": 2.6, "cubic_forces_at_classical_thermal_displacements_percent_of_harmonic": 22, "four_phonon_percent_of_heat_carrying_phonons_scattering": 22, "tunnelling_percent_of_conductivity": 30}, "ground_state": {"method": "r²SCAN+U", "program": "dft", "energy_above_hull_meV_per_atom": 0, "magnetic_order": "ferromagnetic", "kind_of_order_is_decided_in_this_method": false}, "notes_on_the_results": {"notes": ["The conductivity would be 23% higher without four-phonon scattering, and unchanged in the relaxation-time approximation.", "Our own correction for the longest sound waves, which phono3py's mesh samples poorly, gives 12% of the conductivity.", "The grains' walls are taken to scatter every phonon. The conductivity in grains includes 0.20 W/(m K) of tunnelling, which was calculated again with the walls' scattering added to the modes' widths. The values by axis within one grain include tunnelling.", "Tunnelling isn't calculated again for the mean values without four-phonon scattering and with one isotope of each element, but is held at 0.20 W/(m K).", "By the fitted force constants, the lowest optical mode at Γ is 56 cm⁻¹, moving the atoms mostly perpendicular to c, with 92% of its kinetic energy on Rb; and the lowest mode of the waves that double the cell, at q = (1/2, 0, 1/2), is 36 cm⁻¹, with 34% of its kinetic energy on Rb, 33% on Nb and 33% on Cl (14% on Cl3 and 12% on Cl2). Under 40 cm⁻¹ the fit can be off by tens of cm⁻¹, and can hide a weak instability. A mode can be low because its atoms are heavy, so these shares needn't show which atom is held most loosely.", "At 600 K its phonons are strongly damped. Heat then also shifts their frequencies, which is left out, and can change the value by a third or more.", "A separate calculation of its harmonic spectrum, by frozen waves, found no imaginary mode at its own wavevectors.", "The remaining notes are on the crystal's structure and ground state.", "The magnetic order is undecided, since the lowest states are too close to rank with confidence. The spins lie 9.3 Å or more apart and hardly couple, so they would be paramagnetic at all but the lowest temperatures."]}, "run_times": {"this_property": ["Drawing of randomly displaced supercells: 2 s on 4 vCPUs (Intel Xeon).", "r²SCAN+U single point, 56 runs (spin-polarised): from 34 s (81 atoms, 4 k-points) to 3.4 min (135 atoms, 4 k-points) on 16 vCPUs (AMD EPYC), summing to 73 min.", "PBEsol+U single point (27 atoms, 16 k-points, spin-polarised): 24 s on 4 vCPUs (AMD EPYC).", "PBEsol+U single point (27 atoms, 4×4×4 k-mesh, spin-polarised): 14 s on 16 vCPUs (AMD EPYC).", "PBEsol+U relaxation (27 atoms, 16 k-points, spin-polarised, 6 steps): 14 s on 16 vCPUs (AMD EPYC).", "PBEsol+U single point with band energies, 2 runs (27 atoms, 4×4×4 k-mesh, spin-polarised): 16 s (bands at 3 k-points) and 30 s (bands at 38 k-points) on 16 vCPUs (AMD EPYC).", "PBEsol+U DFPT permittivity and Born charges with their ground state (27 atoms, 50 k-points, further k-points of its own for the field's response, spin-polarised): 3.0 min on 16 vCPUs (AMD EPYC).", "phono3py and FourPhonon, phonon Boltzmann transport with three-phonon scattering and randomly sampled four-phonon processes, after a fit of force constants to given forces (27 atoms, 225 three-phonon q-points): 5.3 min on 16 vCPUs (AMD EPYC).", "Together these used 22 vCPU-hours."]}}